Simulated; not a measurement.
{"formula": "Sr8InAl2", "space_group": "Immm", "property": "relaxed structure and formation energy", "method": {"name": "r²SCAN", "program": "dft", "known_error": "On alloys and other crystals with few anions or none in our tests, it missed measured formation enthalpies by 0.05 eV per atom and volumes by 1.5% on average. Its competing phases and elements may have used any of our builds. Put on one zero, their energies agreed within 0.13 meV per atom in nine of ten, but about one magnetic run in fifty ended in another state."}, "notes": ["A learned potential took the relaxation's first steps, and DFT finished it. No distortion of lower symmetry was looked for, except any that an order of spins or orbitals brings, so the crystal may be unstable against one.", "The hull is built from a list of measured and predicted phases of these elements, in the same method. Most of those were relaxed by a learned potential and then loosely by DFT, which in a few left the potential's cell as it was.", "The states at the Fermi level are averaged over about 0.1 eV.", "A label such as Sr1 counts that element's sites, in the structure's order.", "The formation energy is relative to fcc Sr (ferromagnetic in r²SCAN, unlike the real metal; the moments lower that metal by about 8 meV per Sr atom), tetragonal In and fcc Al.", "Our list of phases has no other structure of this formula, so none was compared."], "caution": "Some of these results are doubtful; see the notes after them.", "structure": {"cell": {"a": 5.652, "b": 8.928, "c": 17.025}, "sites": [["Sr", "4g", 0, 0.3035, 0], ["Sr", "4i", 0, 0, 0.1496], ["Sr", "8l", 0, 0.2196, 0.3416], ["In", "2b", 0, 0.5, 0.5], ["Al", "4j", 0.5, 0, 0.3115]], "relaxed_in": "r²SCAN", "before_relaxation": {"source": "a calculated one from the Alexandria database", "space_group": "Immm", "cell": {"a": 5.625, "b": 9.167, "c": 16.826}, "sites": [["Sr", "4g", 0, 0.3093, 0], ["Sr", "4i", 0, 0, 0.1444], ["Sr", "8l", 0, 0.2183, 0.3389], ["In", "2b", 0, 0.5, 0.5], ["Al", "4j", 0.5, 0, 0.3132]]}}, "values": {"formation_energy_eV_per_atom": -0.132, "energy_above_hull_meV_per_atom": 88, "cohesive_energy_eV_per_atom": 2.31, "band_gap_eV": 0.0, "states_at_fermi_level_per_eV_per_atom": 0.39, "unenhanced_sommerfeld_coefficient_mJ_per_K2_per_mol_of_atoms": 0.92, "density_g_per_cm3": 3.36, "volume_Å3_per_atom": 39.05, "magnetic_order": "ferromagnetic", "kind_of_order_is_decided_in_this_method": false, "net_moment_μB_per_formula_unit": 0.65, "dimensions_of_bonding": 3, "is_polar": false, "nearest_neighbours_Å": {"Sr–Al": 3.48, "Sr–Sr": 3.51, "Sr–In": 3.68}, "neighbours": {"Sr1": "7 Sr (1 at 3.51, 2 at 3.72 and 4 at 3.91 Å), 2 Al at 3.66 Å and 2 In at 3.91 Å", "Sr2": "8 Sr (2 at 3.72, 4 at 3.78 and 2 at 3.81 Å), 2 In at 3.80 Å and 2 Al at 3.95 Å", "Sr3": "3 Al (2 at 3.48 and 1 at 3.61 Å), 1 In at 3.68 Å and 8 Sr at 3.78 to 4.24 Å", "In": "12 Sr (4 at 3.68, 4 at 3.80 and 4 at 3.91 Å) [cuboctahedron]", "Al": "10 Sr at 3.48 to 3.95 Å"}, "lowest_mixture_of_other_formulas": [{"formula": "Sr8Al7", "space_group": "P2_13", "share_of_atoms": 0.39, "formation_energy_eV_per_atom": -0.244, "structure_is_from": "the Materials Project"}, {"formula": "Sr28In11", "space_group": "Imm2", "share_of_atoms": 0.322, "formation_energy_eV_per_atom": -0.388, "structure_is_from": "the Materials Project"}, {"formula": "Sr", "share_of_atoms": 0.288}], "energy_above_that_mixture_meV_per_atom": 88}, "notes_on_the_results": {"notes": ["The magnetic order is undecided, since a rougher run with opposed spins, which are slight within the atomic spheres, ended near or below parallel spins and wasn't followed up. DFT often gives a metal weak moments that the real one lacks, so this one's may not be real."]}, "run_times": {"relaxation_and_ground_state": ["The learned potential PET-MAD, first guess at the structure, which DFT may not use (11 atoms): 10 s on 4 vCPUs (AMD EPYC).", "r²SCAN single point, 7 runs (11 atoms): from 13 s (80 k-points, light settings) to 35 s (80 k-points, spin-polarised, light settings) on 4 vCPUs (Intel Xeon), summing to 3.5 min.", "r²SCAN single point, 4 runs (spin-polarised, light settings): from 20 s (11 atoms, 80 k-points) to 77 s (22 atoms, 48 k-points) on 16 vCPUs, summing to 3.2 min.", "r²SCAN relaxation, 5 runs (11 atoms): from 10 s (192 k-points, 5 steps) to 56 s (96 k-points, spin-polarised, 6 steps) on 16 vCPUs, summing to 2.2 min.", "r²SCAN single point with band energies (11 atoms, 192 k-points, bands at 108 k-points, spin-polarised): 79 s on 16 vCPUs (Intel Xeon).", "Together these used 2.0 vCPU-hours."]}}